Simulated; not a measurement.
{"formula": "Sr3V2O3S4", "space_group": "P6_3", "property": "surface energy and band edges", "of": {"face": "(1 2 -3 0)", "termination": "Sr (out of Sr2O), with O at 0.62 Å, S at 0.75 Å, O (out of OS) at 0.92 Å, S (out of OS) at 1.09 Å, VS at 1.56 Å, SrO (out of Sr2O) at 2.06 Å and S at 2.27 Å beneath it as cut"}, "method": {"name": "r²SCAN on a slab, with HSE06 for the band edges that are marked so", "program": "dft", "known_error": "Magnets with a gap are untested, and on ten faces of other crystals ionisation energies were on average 0.8 eV too low in r²SCAN and 0.4 eV off in HSE06, and up to 1.7 and 1.1 too low."}, "notes": ["The slab was started in the crystal's magnetic order, and no other was tried at the face.", "The band edges given are the crystal's own.", "The surface stress is rough: in our test on one face of a metal, it went from 0.8 to 1.9 N/m with the mesh and the thickness.", "The moments are sizes, for each element's outermost atoms, however deep those lie. Each is within a sphere whose radius is about 0.4 of its atom's shortest bond, so a change in that bond at the face changes the value by that alone.", "The cut isn't flat, but goes round some atoms.", "The cut breaks 8.0 Sr–O (2.52 to 3.14 Å) and 8.0 Sr–S (2.94 to 3.39 Å) bonds per nm², for the two new faces together.", "The slab's atoms weren't shaken in DFT, so any distortion that orders the orbitals at the face may have been missed. In our tests with a U on six faces whose ions have a choice of orbitals, shaking lowered two surface energies, by 12 and 23%.", "The slab is bare and stoichiometric. A learned potential (PET-OMat) chose its cut and starting positions, from which r²SCAN relaxed it, with its middle held. A reconstruction may have been missed.", "The remaining notes are on the crystal's structure and ground state.", "r²SCAN can choose the wrong magnetic order, or give one to a crystal that really has none."], "caution": "Some of these results are doubtful; see the notes after them.", "values": {"surface_energy_J_per_m2": 0.63, "ionisation_energy_eV": 3.43, "electron_affinity_eV": 3.16, "ionisation_energy_hse06_eV": 4.49, "electron_affinity_hse06_eV": 2.45, "work_function_eV": 3.33, "gap_at_face_eV": 0.0, "tensile_surface_stress_averaged_over_directions_N_per_m": 0.2, "outer_atoms_move_out_from_slab_middle_A": {"Sr": -0.33}, "moment_within_spheres_of_topmost_atoms_μB": {"V": 0.0}, "their_moment_within_spheres_in_the_crystal_μB": {"V": 0.01}}, "structure": {"cell": {"a": 9.676, "c": 5.894}, "sites": [["Sr", "6c", 0.0643, 0.378, 0], ["V", "2a", 0, 0, 0.2733], ["V", "2b", "1/3", "2/3", 0.6319], ["O", "6c", 0.1491, 0.6109, 0.7332], ["S", "2b", "1/3", "2/3", 0.256], ["S", "6c", 0.0357, 0.2198, 0.5238]], "relaxed_in": "r²SCAN", "starting_structure": "a guess, made by putting other elements into another crystal's structure, and relaxing or resizing it with learned potentials", "slab": {"atoms": 144, "thickness_A": 19.0, "surface_cell": {"a": 5.89, "b": 25.59, "gamma": 90.0}}}, "ground_state": {"method": "r²SCAN", "program": "dft", "energy_above_hull_meV_per_atom": 0, "magnetic_order": "ferromagnetic", "kind_of_order_is_decided_in_this_method": false}, "notes_on_the_results": {"notes": ["Those differ slightly, which adds to the error of any difference between the runs, and can by itself fail a check.", "The slab has no gap. That may be because its faces have states of their own, but also because its d or f electrons have filled other orbitals than in the crystal, so all its values are doubtful.", "The band edges in HSE06 rest on its gap for the crystal, of 2.04 eV. For the crystal, HSE06 was started in more than one way, since it can stay in whichever state of an open shell it begins with. The run that is given began from a filling of the orbitals that a search in PBEsol+U had found, with a U on the d or f orbitals in its semilocal first stage alone. It ends 1.2 meV per atom below the state that HSE06 reaches from r²SCAN's moments alone, on the same structure, though in another build of the DFT code. Its orbitals have less symmetry than the structure, which wasn't relaxed in that state. A distortion would probably widen the gap, and an edge may lie at only some of the k-points that the structure makes equivalent. Another state of the electrons lies only 1.2 meV per atom above this one in HSE06, and has a gap of about 1.7 eV, so the result hangs on a very small difference in energy.", "HSE06 was run on a mesh that is coarse for a slab with no gap, so its band edges are less sure.", "In HSE06 the crystal and the slab may have their open shells in different states, so its band edges are less sure. Unlike the crystal's, the slab's run in HSE06 was started only from its moments.", "Another cut of this face, which the learned potential puts about as low or lower, wasn't calculated to the end or failed a check.", "The remaining notes are on the crystal's structure and ground state.", "The magnetic order is undecided, since the lowest states are too close to rank with confidence.", "A distortion to a lower symmetry shifts atoms by up to 0.01 Å, which is averaged out in the structure that is given.", "Without a U, the gap in r²SCAN of a compound with moments on an open d shell can be several times too narrow."]}, "run_times": {"this_property": ["The learned potential PET-OMat, first guess at the structure, which DFT may not use (24 atoms): 11 s on 4 vCPUs (AMD EPYC).", "The learned potential PET-OMat, screening and relaxations of candidate slabs, 4 runs: from 11 s (at most 96 atoms) to 6.6 min (at most 96 atoms, 11 faces) on 16 vCPUs (AMD EPYC), summing to 12 min.", "r²SCAN single point, 6 runs (spin-polarised): from 63 s (24 atoms, 110 k-points) to 23 min (144 atoms, 10 k-points, cell with vacuum) on 16 vCPUs (AMD EPYC), summing to 48 min.", "r²SCAN single point, 6 runs (spin-polarised, cell with vacuum): from 8.4 min (120 atoms, 20 k-points) to 50 min (144 atoms, 30 k-points) on 32 vCPUs, summing to 2.8 h.", "r²SCAN relaxation in a fixed cell, 3 runs (4 k-points, spin-polarised, cell with vacuum): from 5.7 min (96 atoms, 11 steps) to 13 min (120 atoms, 11 steps) on 16 vCPUs (AMD EPYC), summing to 30 min.", "r²SCAN relaxation in a fixed cell, 6 runs (14 k-points, spin-polarised, cell with vacuum): from 7.2 min (96 atoms, 6 steps) to 37 min (144 atoms, 12 steps) on 32 vCPUs (AMD EPYC), summing to 1.7 h.", "HSE06 single point with band energies (24 atoms, 20 k-points, bands at 4 k-points, spin-polarised): 3.2 min on 16 vCPUs (AMD EPYC).", "PBEsol+U single point (24 atoms, 9 k-points, spin-polarised): 24 s on 4 vCPUs (Intel Xeon).", "PBEsol+U single point (24 atoms, 9 k-points, spin-polarised): 24 s on 16 vCPUs (Intel Xeon).", "PBEsol+U search for the lowest filling of the orbitals (24 atoms, 9 k-points, spin-polarised, light settings): 8.1 min on 4 vCPUs (Intel Xeon).", "HSE06 single point with band energies (24 atoms, 20 k-points, bands at 5 k-points, spin-polarised): 18 min on 32 vCPUs (Intel Xeon).", "r²SCAN single point with band energies, 2 runs (24 atoms, bands at 1 k-point, spin-polarised): 19 s (20 k-points) and 28 s (45 k-points) on 16 vCPUs (AMD EPYC).", "HSE06 single point (96 atoms, 4 k-points, spin-polarised, cell with vacuum): 36 min on 32 vCPUs (Intel Xeon).", "Together these used 197 vCPU-hours.", "These runs were for 3 cuts of its faces together."]}}